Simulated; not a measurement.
{"property": "hyperfine couplings of a paramagnetic defect, as ESR and ENDOR would see them", "host": "β-Ga₂O₃", "formula": "Ga2O3", "defect": "Fe on a site of Ga next to Mg on a site of Ga", "symbol": "Fe_Ga–Mg_Ga", "charge": -1, "spin_S": "5/2", "lies_on": "site 2 of Ga's 2 kinds (6 O at a mean 2.00 Å in the crystal) and site 2 of Ga's 2 kinds (6 O at a mean 2.00 Å in the crystal)", "method": "Every coupling is calculated by DFT, and not measured, in the plane-wave PAW program VASP 6.6.1 (a patched build), with the tensors as in Szász, Hornos, Marsman and Gali (Phys. Rev. B 88, 075202). Each is under its method's name: the screened hybrid HSE06; DD-PBE0, an unscreened hybrid with a share of 1/ε∞ = 0.265 of exact exchange (with ε∞ from r²SCAN in our DFT code); the meta-GGA r²SCAN; or the GGA PBEsol. With less exact exchange a trapped carrier tends to spread further. The cell has 170 sites, on r²SCAN's lattice from our DFT code, with the Γ point alone, a cutoff of 405 eV and the PAW files Fe_pv, Ga_d_GW, Mg_pv and O. The starting structure and the spin came from an earlier search over sites, shapes and spins, in r²SCAN and HSE06 in our DFT code. HSE06 relaxed it at that spin, aiming at forces under 0.05 eV/Å. Each method was then made self-consistent at that one structure and spin, from HSE06's orbitals. The contact term includes VASP's perturbative term for the core's polarisation at Fe and O, which VASP finds with a GGA's potential in every method. It leaves out the frozen core's polarisation at Ga and Mg. No zero-field splitting is given, since this method can't give one for spins on heavier atoms or on separate anions. The calculation is scalar-relativistic, with no spin–orbit coupling, and so has no g shift and no orbital term. It has no vibrations either. Nuclear spins, moments and abundances are from EasySpin's table, after Stone (IAEA INDC(NDS)-0658 and 0650).", "lab_check": "For transition-metal guests' own nuclei, the method missed its check against 28 measured couplings: HSE06's median error in a coupling's size was 39%, with 8 within 30%. DD-PBE0's was 39%, r²SCAN's 51% and PBEsol's 48%. Even the 16 d³ and d⁵ ions of V to Fe, which have little orbital moment, were all too small in size in HSE06, by 30 to 57%. The 5 d⁷ and d⁸ ions of Co, Ni and Cu, whose orbital term is left out, were all too large, by 15 to 216%. For nuclei other than transition-metal guests' own, the method passed its check against 73 measured couplings of 45 centres: HSE06's median error in a coupling's size was 7%, with 65 within 30%. DD-PBE0's was 7%, r²SCAN's 10% and PBEsol's 19%. HSE06's median error in 16 measured quadrupole couplings' sizes was 8%, and 58 of 71 centres had the point group of their source's model. Signs weren't checked, and many of the measured values were read from abstracts or from others' tables. Another 8 measured centres have no finished calculation.", "known_error": "In tests in HSE06 on a few centres, the largest coupling of the atom with the most spin changed by up to 7% in a cell twice as large (5 centres, in SiC, AlN, Si₃N₄ and HfO₂), by up to 3% with a higher cutoff and finer grids (9 centres), and by under 1% when relaxed further (10). In the first two of those tests, weaker couplings changed by up to 11% and 6%. All of those were at the Γ point. For five more centres in smaller cells of InGaZnO₄, In₂O₃ and ZnO, three of them at a mean-value point, the higher cutoff and finer grids changed none by over 4%. In narrower gaps the spin reaches further, and the errors are larger: for Se⁺ in Si, in PBEsol, 512 sites on a mesh changed the nearest Si's coupling by about 20%, and a weaker one by over a factor of two. Each PAW file was tested on a few small radicals or free ions, against all-electron X2C in PySCF in the same functional, with the coupling's operator by our own code. Each isotope below has VASP's error in a for the worst test with s-like spin, and for the worst with pure p or d spin, whose a comes from polarisation alone, where there was such a test. Those errors are percentages of the all-electron HSE06 value, and a positive one lies on the side away from zero. With p or d spin, much of r²SCAN's and PBEsol's difference from HSE06 in a is this error in the core's treatment, so b and the atoms' spins compare the functionals more fairly. The field gradients weren't tested in that way. Quadrupole couplings of B, Zn, Ga, Ge and In may be somewhat off. Searching 61 defects again, with three times the random moves, found a lower state at 7 of their 183 stable charges (4%).", "definitions": "Couplings are for H = S·A·I, with the state's whole spin S, and include the sign of the isotope's magnetic moment. The isotropic part a is the contact term. The axial part b is half of the dipolar principal value of largest size, so an axial tensor has a + 2b along its axis and a − b across it. At g = 2, 28.0 MHz splits a line by 1 mT. Vzz is the electric field gradient's principal value of largest size, and η is |Vxx − Vyy|/|Vzz|. In the methods other than HSE06, b and Vzz are from the principal values whose axes lie nearest to HSE06's. An atom's spin is the net spin, in electrons, of all the space that is nearer to it than to any other atom, so a vacancy's is shared among its neighbours. The parts by angular momentum are those within its PAW sphere, which misses much of a diffuse orbital and can take in some of a neighbour's. Places are in Å from the defect's middle. They and the axes are in the Cartesian frame of the primitive cell below. A small v is a vacancy.", "notes": ["Spin lies in the d shell of Fe. Except in high-spin d⁵ and octahedral d³, the missing orbital term can change its couplings by up to a factor of three, or even their sign."], "structure_in_HSE06": {"in_words": "One Fe lies on a 6-fold site of Ga, with 6 O at 1.89 to 2.17 Å. One Mg lies on a 6-fold site of Ga, with 6 O at 2.00 to 2.14 Å. Those two atoms are 3.01 Å apart.", "atoms_as_element_x_y_z_spin": ["Fe 0.00 1.51 -0.02 4.30", "Mg 0.00 -1.51 0.02 0.00", "O 0.40 0.08 -1.20 0.18", "O -1.95 1.54 -0.33 0.10", "O 0.34 3.10 -1.16 0.12", "O -1.97 -1.49 -0.34 0.00", "O 0.40 -3.09 -1.18 0.00", "O 1.93 1.57 0.72 0.08", "O -0.15 0.07 1.46 0.09", "O 1.95 -1.50 0.76 0.00", "O -0.15 -3.09 1.45 0.00", "O -0.16 3.11 1.43 0.06"]}, "spin_on_all_atoms_by_element": {"HSE06": {"Fe": 4.3, "Ga": 0.04, "Mg": 0.0, "O": 0.67}, "DD-PBE0": {"Fe": 4.31, "Ga": 0.04, "Mg": 0.0, "O": 0.65}, "r²SCAN": {"Fe": 4.18, "Ga": 0.04, "Mg": 0.0, "O": 0.77}, "PBEsol": {"Fe": 4.04, "Ga": 0.07, "Mg": 0.0, "O": 0.89}}, "isotopes": {"⁵⁷Fe": {"I": "1/2", "γ/2π_MHz/T": 1.379, "natural_abundance_percent": 2.119, "tests_on_radicals": {"with pure d spin": {"all_electron_a_in_HSE06_MHz": -40.0, "VASP's_error_percent": {"HSE06": -3, "r²SCAN": 23, "PBEsol": 2}}}}, "²⁵Mg": {"I": "5/2", "γ/2π_MHz/T": -2.608, "Q_barn": 0.199, "natural_abundance_percent": 10.0, "tests_on_radicals": {"with s-like spin": {"all_electron_a_in_HSE06_MHz": -177, "VASP's_error_percent": {"HSE06": 0, "r²SCAN": -6, "PBEsol": 0}}, "VASP's_error_in_b_in_HSE06_percent": 1}}, "¹⁷O": {"I": "5/2", "γ/2π_MHz/T": -5.774, "Q_barn": -0.0256, "natural_abundance_percent": 0.038, "tests_on_radicals": {"with s-like spin": {"all_electron_a_in_HSE06_MHz": -275, "VASP's_error_percent": {"HSE06": 3, "r²SCAN": 15, "PBEsol": 6}}, "with pure p spin": {"all_electron_a_in_HSE06_MHz": -58.8, "VASP's_error_percent": {"HSE06": 5, "r²SCAN": 69, "PBEsol": 19}}, "VASP's_error_in_b_in_HSE06_percent": 2}}, "⁶⁹Ga": {"I": "3/2", "γ/2π_MHz/T": 10.248, "Q_barn": 0.171, "natural_abundance_percent": 60.108, "tests_on_radicals": {"with s-like spin": {"all_electron_a_in_HSE06_MHz": 1783, "VASP's_error_percent": {"HSE06": -1, "r²SCAN": -3, "PBEsol": 0}}, "with pure p spin": {"all_electron_a_in_HSE06_MHz": -310, "VASP's_error_percent": {"HSE06": 22, "r²SCAN": 31, "PBEsol": 5}}, "VASP's_error_in_b_in_HSE06_percent": -2}}}, "about_the_shells": "No symmetry was imposed on the runs. The approximate point group has those of the crystal's operations that keep the nearby atoms within 0.07 Å (0.2 Å in a flexible network, if its bonds match), and the main spins and their couplings within 15%, in HSE06 or on a mesh if one was run. Spins and tensors are averaged over it, since the supercell and its k-point often have less symmetry than the defect. Where they split like nuclei by more than that, the group found is too low. A shell is the nuclei of one element that lie about as far from the defect's middle and whose principal values match within about 5% of the largest, by symmetry or by chance. Its values are their mean, and its place, neighbours and axis are those of one of them. Only the defect's own atoms, those with the most spin and the most strongly coupled are given, and none that lies nearly as close to the defect's image in the next cell. The values are for one frozen structure, whose spin can be gathered on fewer atoms than ESR finds. A real centre that hops or tunnels between like distortions shows their average, and one on another of the host's sites may differ.", "approximate_point_group": "C1", "shells": [{"nucleus": "⁵⁷Fe", "count": 1, "role": "the defect's own and the one with the most spin in HSE06", "place_Å": "0.00 1.51 -0.02", "neighbours": "6 O at 1.89 to 2.17 Å", "spin_on_each_atom": {"HSE06": 4.297, "DD-PBE0": 4.309, "r²SCAN": 4.185, "PBEsol": 4.04}, "spin_in_its_sphere_in_HSE06": {"s": 0.012, "p": 0.023, "d": 4.224}, "isotropic_a_MHz": {"HSE06": -20.9, "DD-PBE0": -21.2, "r²SCAN": -16.7, "PBEsol": -16.5}, "core's_part_of_a_in_HSE06_MHz": -29.9, "axial_b_MHz": {"HSE06": 0.09, "DD-PBE0": 0.09, "r²SCAN": 0.11, "PBEsol": 0.14}, "principal_values_in_HSE06_MHz": [-20.9, -20.9, -20.7], "axis_of_b_in_HSE06": "-0.34 0.94 -0.09"}, {"nucleus": "²⁵Mg", "count": 1, "role": "the defect's own", "place_Å": "0.00 -1.51 0.02", "from_the_nearest_atom_with_the_most_spin_Å": 3.01, "neighbours": "6 O at 2.00 to 2.14 Å", "spin_on_each_atom": {"HSE06": 0.002, "DD-PBE0": 0.002, "r²SCAN": 0.003, "PBEsol": 0.004}, "spin_in_its_sphere_in_HSE06": {"s": 0.001}, "isotropic_a_MHz": {"HSE06": -0.25, "DD-PBE0": -0.24, "r²SCAN": -0.29, "PBEsol": -0.44}, "axial_b_MHz": {"HSE06": -0.17, "DD-PBE0": -0.17, "r²SCAN": -0.17, "PBEsol": -0.18}, "principal_values_in_HSE06_MHz": [-0.59, -0.09, -0.06], "axis_of_b_in_HSE06": "0.03 1.00 -0.07", "quadrupole_coupling_eQVzz/h_MHz": {"HSE06": 4.24, "DD-PBE0": 4.21, "r²SCAN": 4.17, "PBEsol": 3.89}, "η_in_HSE06": 0.36}, {"nucleus": "¹⁷O", "count": 1, "place_Å": "-1.95 1.54 -0.33", "from_the_nearest_atom_with_the_most_spin_Å": 1.98, "neighbours": "2 Ga at 1.83 to 1.84 Å and 1 Fe at 1.98 Å", "spin_on_each_atom": {"HSE06": 0.1, "DD-PBE0": 0.098, "r²SCAN": 0.114, "PBEsol": 0.131}, "spin_in_its_sphere_in_HSE06": {"s": 0.009, "p": 0.075}, "isotropic_a_MHz": {"HSE06": -15.7, "DD-PBE0": -15.7, "r²SCAN": -18.0, "PBEsol": -17.1}, "core's_part_of_a_in_HSE06_MHz": 2.38, "axial_b_MHz": {"HSE06": -1.97, "DD-PBE0": -1.98, "r²SCAN": -1.91, "PBEsol": -1.59}, "principal_values_in_HSE06_MHz": [-19.7, -14.9, -12.6], "axis_of_b_in_HSE06": "0.99 -0.02 0.14", "quadrupole_coupling_eQVzz/h_MHz": {"HSE06": 5.91, "DD-PBE0": 5.9, "r²SCAN": 5.68, "PBEsol": 5.57}, "η_in_HSE06": 0.19}, {"nucleus": "¹⁷O", "count": 1, "place_Å": "0.40 0.08 -1.20", "from_the_nearest_atom_with_the_most_spin_Å": 1.89, "neighbours": "1 Ga at 1.81 Å, 1 Fe at 1.89 Å and 1 Mg at 2.04 Å", "spin_on_each_atom": {"HSE06": 0.184, "DD-PBE0": 0.181, "r²SCAN": 0.208, "PBEsol": 0.238}, "spin_in_its_sphere_in_HSE06": {"s": 0.009, "p": 0.147}, "isotropic_a_MHz": {"HSE06": -14.4, "DD-PBE0": -14.5, "r²SCAN": -17.1, "PBEsol": -13.8}, "core's_part_of_a_in_HSE06_MHz": 4.94, "axial_b_MHz": {"HSE06": -2.3, "DD-PBE0": -2.32, "r²SCAN": -2.22, "PBEsol": -1.7}, "principal_values_in_HSE06_MHz": [-19.1, -13.8, -10.5], "axis_of_b_in_HSE06": "-0.35 0.81 0.48", "quadrupole_coupling_eQVzz/h_MHz": {"HSE06": -3.99, "DD-PBE0": -4.0, "r²SCAN": -3.8, "PBEsol": -3.73}, "η_in_HSE06": 0.48}, {"nucleus": "¹⁷O", "count": 1, "place_Å": "0.34 3.10 -1.16", "from_the_nearest_atom_with_the_most_spin_Å": 1.99, "neighbours": "2 Ga at 1.83 to 1.93 Å and 1 Fe at 1.99 Å", "spin_on_each_atom": {"HSE06": 0.116, "DD-PBE0": 0.115, "r²SCAN": 0.133, "PBEsol": 0.152}, "spin_in_its_sphere_in_HSE06": {"s": 0.008, "p": 0.091}, "isotropic_a_MHz": {"HSE06": -13.0, "DD-PBE0": -13.0, "r²SCAN": -15.1, "PBEsol": -13.4}, "core's_part_of_a_in_HSE06_MHz": 3.01, "axial_b_MHz": {"HSE06": -2.49, "DD-PBE0": -2.49, "r²SCAN": -2.51, "PBEsol": -2.19}, "principal_values_in_HSE06_MHz": [-18.0, -11.6, -9.35], "axis_of_b_in_HSE06": "0.24 0.82 -0.51", "quadrupole_coupling_eQVzz/h_MHz": {"HSE06": 4.4, "DD-PBE0": 4.39, "r²SCAN": 4.15, "PBEsol": 4.04}, "η_in_HSE06": 0.76}, {"nucleus": "¹⁷O", "count": 1, "place_Å": "-0.15 0.07 1.46", "from_the_nearest_atom_with_the_most_spin_Å": 2.07, "neighbours": "2 Ga at 1.84 to 1.97 Å, 1 Fe at 2.07 Å and 1 Mg at 2.14 Å", "spin_on_each_atom": {"HSE06": 0.085, "DD-PBE0": 0.084, "r²SCAN": 0.096, "PBEsol": 0.107}, "spin_in_its_sphere_in_HSE06": {"s": 0.007, "p": 0.067}, "isotropic_a_MHz": {"HSE06": -11.0, "DD-PBE0": -11.0, "r²SCAN": -12.7, "PBEsol": -11.5}, "core's_part_of_a_in_HSE06_MHz": 2.17, "axial_b_MHz": {"HSE06": -2.59, "DD-PBE0": -2.58, "r²SCAN": -2.71, "PBEsol": -2.58}, "principal_values_in_HSE06_MHz": [-16.2, -8.77, -8.12], "axis_of_b_in_HSE06": "-0.01 0.76 -0.65", "quadrupole_coupling_eQVzz/h_MHz": {"HSE06": -3.41, "DD-PBE0": -3.41, "r²SCAN": -3.3, "PBEsol": -3.33}, "η_in_HSE06": 0.93}, {"nucleus": "¹⁷O", "count": 1, "place_Å": "1.93 1.57 0.72", "from_the_nearest_atom_with_the_most_spin_Å": 2.07, "neighbours": "3 Ga at 1.85 to 2.09 Å and 1 Fe at 2.07 Å", "spin_on_each_atom": {"HSE06": 0.082, "DD-PBE0": 0.081, "r²SCAN": 0.091, "PBEsol": 0.099}, "spin_in_its_sphere_in_HSE06": {"s": 0.006, "p": 0.064}, "isotropic_a_MHz": {"HSE06": -9.87, "DD-PBE0": -9.87, "r²SCAN": -11.3, "PBEsol": -10.0}, "core's_part_of_a_in_HSE06_MHz": 2.15, "axial_b_MHz": {"HSE06": -2.9, "DD-PBE0": -2.89, "r²SCAN": -3.07, "PBEsol": -3.01}, "principal_values_in_HSE06_MHz": [-15.7, -7.07, -6.86], "axis_of_b_in_HSE06": "0.91 0.03 0.41", "quadrupole_coupling_eQVzz/h_MHz": {"HSE06": -2.83, "DD-PBE0": -2.82, "r²SCAN": -2.74, "PBEsol": -2.78}, "η_in_HSE06": 0.41}, {"nucleus": "⁶⁹Ga", "count": 1, "place_Å": "-0.12 0.03 -2.93", "from_the_nearest_atom_with_the_most_spin_Å": 3.26, "neighbours": "4 O at 1.81 to 1.87 Å", "spin_on_each_atom": {"HSE06": 0.009, "DD-PBE0": 0.009, "r²SCAN": 0.011, "PBEsol": 0.014}, "spin_in_its_sphere_in_HSE06": {"s": 0.003, "p": 0.005, "d": 0.004}, "isotropic_a_MHz": {"HSE06": 9.75, "DD-PBE0": 9.54, "r²SCAN": 12.1, "PBEsol": 15.9}, "axial_b_MHz": {"HSE06": 1.03, "DD-PBE0": 1.02, "r²SCAN": 1.09, "PBEsol": 1.26}, "principal_values_in_HSE06_MHz": [11.8, 9.05, 8.4], "axis_of_b_in_HSE06": "0.29 0.04 0.95", "quadrupole_coupling_eQVzz/h_MHz": {"HSE06": -17.6, "DD-PBE0": -17.7, "r²SCAN": -16.8, "PBEsol": -16.3}, "η_in_HSE06": 0.79}], "agreement_between_methods": {"about": "Each is against HSE06. The overlap is 1 − Σ|s − s′|/Σ(|s| + |s′|) over all atoms, and is 1 where their spins are the same. The counts and the mean are over the shells above that have a principal value of 5 MHz or more in HSE06, and the mean is of the changes' sizes, in the principal value whose axis lies nearest to that of HSE06's largest. DD-PBE0 has nearly HSE06's share of exact exchange in this host, so their agreement is little test.", "DD-PBE0": {"overlap_of_the_atoms'_spins": 1.0, "shells_with_the_same_sign_of_a": "7 of 7", "same_strongest_shell": true, "mean_change_in_the_largest_principal_value_percent": 1}, "r²SCAN": {"overlap_of_the_atoms'_spins": 0.98, "shells_with_the_same_sign_of_a": "7 of 7", "same_strongest_shell": false, "mean_change_in_the_largest_principal_value_percent": 14}, "PBEsol": {"overlap_of_the_atoms'_spins": 0.95, "shells_with_the_same_sign_of_a": "7 of 7", "same_strongest_shell": false, "mean_change_in_the_largest_principal_value_percent": 14}}, "host_crystal": {"space_group": "C2/m", "primitive_cell_Å": ["0.0000 3.0398 0.0000", "-1.3888 0.0000 5.6410", "6.1283 -1.5199 0.0022"], "supercell_matrix": [[-2, -2, -1], [-4, 1, 0], [1, -1, -2]], "nearest_image_Å": 12.6}, "run_times": ["a rough start in PBEsol or PBEsol+U, an HSE06 relaxation, and the couplings in HSE06 and then in the three other methods, in VASP (170 atoms): 8,141 s on 32 vCPUs (AMD EPYC)."]}